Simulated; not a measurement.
{"formula": "Mg7Rh2In2", "space_group": "Immm", "property": "electric field gradients and quadrupole couplings", "method": {"name": "r²SCAN", "program": "dft", "known_error": "In our tests on 74 crystals, 83 quadrupole couplings of various elements lay typically 10% from the measured ones, and within 25% four times in five, though small ones can be far off."}, "notes": ["The gradients are for atoms at rest. Vzz is the tensor's principal value of largest size. A coupling is the size of eQVzz/h, for the isotope's tabulated quadrupole moment Q (Stone, IAEA, INDC(NDS)-0833, 2021). A site's number counts its element's sites in the structure's order.", "Spin–orbit coupling is left out, which can move the gradients at and beside In. In our tests it moved some heavy elements' by next to nothing, and Bi's in Bi₂Se₃ by over half."], "caution": "Some of these results are doubtful; see the notes after them.", "values": {"sites": {"Mg1": {"Vzz_1e21_V_per_m2": 2.34, "asymmetry": 0.16, "isotope": "25Mg", "quadrupole_coupling_size_MHz": 11.3, "highest_NQR_line_MHz": 3.36}, "Mg2": {"Vzz_1e21_V_per_m2": 1.24, "asymmetry": 0.59, "isotope": "25Mg", "quadrupole_coupling_size_MHz": 5.98, "highest_NQR_line_MHz": 1.69}, "Mg3": {"Vzz_1e21_V_per_m2": 1.71, "asymmetry": 0.62, "isotope": "25Mg", "quadrupole_coupling_size_MHz": 8.24, "highest_NQR_line_MHz": 2.32}, "Rh": {"Vzz_1e21_V_per_m2": -1.38, "asymmetry": 0.14}, "In": {"Vzz_1e21_V_per_m2": -7.3, "asymmetry": 0.32, "Vzz_axis": "along b", "isotope": "115In", "quadrupole_coupling_size_MHz": 136, "highest_NQR_line_MHz": 22.5}}}, "structure": {"cell": {"a": 4.421, "b": 8.694, "c": 11.286}, "sites": [["Mg", "2a", 0, 0, 0], ["Mg", "4j", 0.5, 0, 0.1646], ["Mg", "8l", 0, 0.2709, 0.1388], ["Rh", "4h", 0, 0.2795, 0.5], ["In", "4i", 0, 0, 0.3643]], "relaxed_in": "r²SCAN", "starting_structure": "a calculated one from the Alexandria database"}, "ground_state": {"method": "r²SCAN", "program": "dft", "energy_above_hull_meV_per_atom": 57, "magnetic_order": "none"}, "notes_on_the_results": {"notes": ["By Löwdin's projections, In's p orbital along the axis of Vzz holds 1.14 electrons, and the two across it 1.03 each on average. These counts move charge from anions to cations, so they compare only between sites with like neighbours, and to about 0.03 electron. In our tests an imbalance of under 0.2 electron followed the gradient poorly.", "At Mg1, Mg2, Mg3 and Rh, a coarser mesh of k-points may change the gradient by up to a quarter, or by 0.04 × 10²¹ V/m² where it is small."]}, "run_times": {"this_property": ["r²SCAN single point with electric field gradients (11 atoms, 864 k-points): 15 s on 16 vCPUs (AMD EPYC).", "r²SCAN single point with electric field gradients (11 atoms, 432 k-points): 28 s on 4 vCPUs (AMD EPYC).", "r²SCAN single point (11 atoms, 432 k-points): 38 s on 4 vCPUs (AMD EPYC).", "Together these used 8.4 vCPU-minutes."]}}